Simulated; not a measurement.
{"formula": "AgHIBr", "space_group": "R3m", "property": "effective masses", "method": {"name": "r²SCAN+rVV10 without spin–orbit coupling or phonons, as the bare bands' conductivity masses, averaged over each edge's carriers at 300 K", "program": "The DFT code and BoltzTraP2 26.3.1", "known_error": "In our tests against HSE06 with spin–orbit coupling, r²SCAN's mean masses were 8% off for the electrons of 12 semiconductors and 13% off for the holes of nine, which were mostly too light."}, "notes": ["A carrier's mass is the harmonic mean over directions.", "The distance to the next band is the least at one k-point, among the states within 0.1 eV of the edge.", "Spin–orbit coupling on its heavy atoms can change the masses markedly.", "Spin–orbit coupling splits a degenerate valence top, and can make the holes' density-of-states mass lighter.", "The remaining notes are on the crystal's structure and ground state.", "r²SCAN+rVV10 puts Cu's and Ag's filled d levels too high, so such a compound's gap is typically 1 to 2 eV too narrow, and can close.", "With spin–orbit coupling a gap in r²SCAN+rVV10 is usually too narrow, so it needn't be nearer the real one than the gap without."], "caution": "The crystal's structure or ground state is in some doubt; see the notes after the results.", "structure": {"cell": {"a": 4.482, "c": 20.592}, "sites": [["Ag", "3a", 0, 0, 0], ["H", "3a", 0, 0, 0.5019], ["I", "3a", 0, 0, 0.3894], ["Br", "3a", 0, 0, 0.5741]], "relaxed_in": "r²SCAN+rVV10", "starting_structure": "a calculated one from the Alexandria database"}, "values": {"electron_mass_mₑ": 0.31, "electron_masses_by_direction_mₑ": {"in the ab plane": 0.36, "along c": 0.24}, "electron_density_of_states_mass_mₑ": 0.31, "effective_density_of_conduction_states_at_300_K_per_cm3": 4.3e+18, "conduction_bottom_at": "Γ", "distance_to_the_next_conduction_band_eV": 2.25, "hole_mass_mₑ": 1.2, "hole_masses_by_direction_mₑ": {"in the ab plane": 0.82, "along c": 9.0}, "hole_density_of_states_mass_mₑ": 2.7, "effective_density_of_valence_states_at_300_K_per_cm3": 1.1e+20, "valence_top_at": "Γ", "distance_to_the_next_valence_band_eV": 0.0}, "ground_state": {"method": "r²SCAN+rVV10", "program": "dft", "energy_above_hull_meV_per_atom": 86, "magnetic_order": "none"}, "notes_on_the_results": {"notes": ["Two bands meet at the valence top, to within 5 meV.", "The remaining notes are on the crystal's structure and ground state.", "The crystal's relaxation moved far from the starting structure."]}, "run_times": {"this_property": ["r²SCAN+rVV10 single point with band energies, 6 runs (4 atoms, 108 k-points): from 9 s (bands at 58 k-points) to 21 s (bands at 320 k-points) on 4 vCPUs (Intel Xeon), summing to 83 s.", "BoltzTraP2, band interpolation and Boltzmann transport (4 atoms, 3 bands, 522 irreducible k-points): 23 s on 4 vCPUs (Intel Xeon).", "Together these used 7.1 vCPU-minutes."]}}